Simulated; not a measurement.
{"material": "amorphous SiO₂/largely crystalline HfO₂ with an oxide layer of 75% Ga and 25% Sc", "family": "dipole layers between amorphous silica and largely crystalline hafnia", "design": {"dopant": "Sc", "codopant": "Ga", "share": 75}, "added_cations_1e14_per_cm2": {"Ga": 5.44, "Sc": 1.81}, "method": "Learned potentials made this structure. NEP89 quenched the two films, and PET-MAD relaxed them, and then, with every mass set to 25 u, melted the middle of the stack at 5000 K, held it at 3200 K for 4.5 ps, cooled it to 1400 K in 9 ps and then to 100 K, and relaxed it. r²SCAN at 500 eV (PAW, Γ point, dipole correction) then relaxed it for up to 12 steps, towards 0.12 eV/Å. Atoms tagged 0 stayed where the potentials put them, and those tagged 2 moved as one body. The undoped stacks' and crystalline oxides' values were calculated beforehand in the DFT code, with the same PAW files. A threshold shift is the vacuum step of a blank, which is the same stack with a layer of HfO₂, less this stack's.", "check_against_measurements": "This method missed its check: for six elements, differences between mean shifts were 0.32 V off, where 0.25 was allowed and predicting no change gives 0.44. That supports a large change's direction, and not its size. The other quantities are unchecked. No measured shift was compared for Ga. Measured with Sc alone, in other stacks: −0.05 V for a whole film of its oxide, with fixed charge taken out (Adachi et al., ECS Transactions 11(4), 157, 2007).", "limits": "There is no silicon channel, gate metal or fixed charge, and the layer was put at the interface by hand. The potentials have no explicit long-range electrostatics. PET-MAD's energies favour large dipoles more than r²SCAN's do, so it probably exaggerates differences between layers. The slab's free faces can set its gap. The melt's height is fixed by an assumed volume for each oxide, which the added thickness mostly repeats.", "note": "This is one small glass. Its step scatters from glass to glass by 0.6 to 1.2 V, depending on the layer, so only the mean of many is a prediction. A state's shares are as the DFT code divides it among the atoms, and another division would give other shares.", "zero_of_the_shifts": "The blank only adds HfO₂ to HfO₂, which should shift nothing, yet its vacuum step lies 0.26 ± 0.05 V from that of the stack with no layer, for an unknown cause. So the zero of these shifts is unsure by about that much, and those from the blank were mostly more negative than the measured ones.", "threshold_shift_of_all_cells_V": {"mean": 0.043, "standard_error": 0.068, "cells": 127, "mean_from_the_stack_with_no_layer": 0.308}, "r2SCAN": {"vacuum_step_hafnia_less_silica_eV": -1.078, "slab_gap_eV": 3.752, "highest_filled_state_shares": {"O": 0.95, "Si": 0.0, "Hf": 0.05, "Sc": 0.0, "Ga": 0.0}, "lowest_empty_state_shares": {"O": 0.55, "Si": 0.02, "Hf": 0.2, "Sc": 0.03, "Ga": 0.21}, "threshold_shift_V": -0.274, "largest_force_left_eV_per_angstrom": 0.108, "dopants": {"Ga": {"effective_coordination_number": 4.17, "oxygen_bond_angstrom": 1.875, "share_of_its_oxygens_on_Si": 0.32, "share_of_its_oxygens_on_Hf": 0.73}, "Sc": {"effective_coordination_number": 4.53, "oxygen_bond_angstrom": 2.033, "share_of_its_oxygens_on_Si": 0.33, "share_of_its_oxygens_on_Hf": 0.67}}, "Si_O_Si_bridges": 42, "oxygens_on_one_Si": 12, "O_O_bonds": 0}, "structure_from_the_learned_potentials": {"cell_angstrom": [10.5, 10.5, 28.0], "elements": "O O O O Si O O Si O Si O Si O O O O O Si Si O O Si Si Si O Si O O O Si O O O Si Si O O O Si O Si O O Si O Si O O Si O O O O O Si O O O O O O Si O Si Si O O O Si O O Si O O Hf O O O O O Hf O Hf Hf O O O Hf Hf O Hf Hf O O Hf Hf O O O O O O O O O Hf O O Hf Hf O O O O O O O Hf O O O Hf Hf Hf O Hf Hf O O O Hf O O O Hf O O O Hf O Hf O Hf O O Sc O O O Ga O O O Ga Ga O O O O Ga Ga Sc Ga O", "tags": "11101010110011101010101001111111010100000111000000000001100111001111000111221212221211212222211111112212122121221211212111211122221221122111212211111111111111111111", "positions_angstrom": [[3.3, 5.166, 11.546], [7.687, 8.264, 9.482], [10.052, 2.209, 11.82], [5.884, 2.443, 5.319], [0.943, 1.406, 11.404], [0.564, 1.267, 5.234], [6.689, 9.385, 11.716], [8.22, 1.629, 8.119], [8.816, 5.987, 9.066], [4.163, 5.108, 10.166], [4.979, 0.571, 7.084], [3.121, 4.092, 7.502], [5.541, 0.132, 13.714], [0.42, 8.778, 9.715], [1.012, 7.879, 12.252], [8.508, 2.124, 5.079], [9.141, 8.759, 11.639], [9.2, 8.319, 5.696], [1.402, 7.849, 8.809], [8.0, 7.351, 5.09], [5.638, 1.112, 9.544], [5.835, 0.018, 8.337], [7.676, 8.259, 11.107], [1.862, 1.843, 8.596], [3.276, 1.653, 5.45], [4.364, 7.734, 8.906], [8.447, 1.95, 9.673], [3.203, 4.939, 8.866], [9.873, 5.859, 11.494], [1.009, 7.709, 13.869], [10.117, 3.96, 9.822], [0.881, 6.328, 9.186], [7.012, 6.582, 7.367], [10.129, 5.592, 9.918], [3.934, 6.487, 5.989], [2.878, 8.121, 9.429], [9.583, 1.3, 7.316], [5.411, 6.386, 5.294], [4.66, 1.943, 6.269], [0.157, 7.94, 5.047], [6.974, 6.236, 5.766], [0.78, 10.366, 11.772], [3.204, 1.972, 9.521], [9.156, 2.973, 10.67], [1.915, 0.639, 7.505], [9.534, 1.0, 5.712], [1.792, 3.168, 7.634], [2.84, 7.321, 5.13], [8.152, 7.243, 8.327], [7.395, 0.229, 7.931], [2.162, 9.77, 5.244], [4.149, 7.168, 7.43], [7.429, 4.682, 5.448], [3.195, 5.057, 6.214], [1.643, 8.293, 5.627], [4.56, 1.907, 11.827], [4.926, 6.548, 9.884], [9.048, 9.944, 5.445], [7.467, 2.858, 7.361], [7.198, 6.855, 11.702], [5.107, 3.775, 10.137], [6.978, 10.183, 13.094], [4.41, 3.12, 7.358], [1.981, 0.748, 5.859], [4.649, 2.184, 10.262], [0.818, 1.546, 9.787], [5.296, 9.061, 8.783], [1.878, 2.137, 12.528], [7.337, 3.072, 5.753], [9.196, 7.953, 7.299], [1.437, 8.235, 7.224], [0.209, 8.926, 11.314], [4.997, 6.0, 16.137], [0.39, 9.151, 19.292], [2.24, 0.579, 22.525], [0.487, 6.977, 22.949], [8.508, 6.223, 18.636], [2.243, 9.826, 20.941], [6.276, 0.457, 16.997], [5.74, 9.833, 20.937], [9.239, 0.58, 22.523], [5.74, 7.306, 21.138], [9.106, 10.051, 18.757], [5.74, 0.583, 22.522], [7.557, 8.697, 19.254], [8.871, 8.958, 17.006], [5.74, 2.056, 21.132], [5.924, 4.392, 15.513], [7.491, 8.42, 21.421], [7.49, 4.537, 22.894], [5.739, 5.832, 22.526], [0.491, 3.165, 21.423], [3.991, 4.536, 22.898], [0.509, 3.5, 19.234], [4.005, 7.421, 17.148], [0.541, 2.292, 16.926], [2.387, 3.116, 17.173], [2.93, 6.058, 18.114], [4.041, 8.575, 19.201], [10.26, 4.265, 16.921], [0.49, 4.535, 22.894], [9.24, 7.301, 21.128], [0.993, 1.482, 15.176], [7.493, 6.98, 22.948], [5.453, 3.027, 16.954], [7.491, 3.169, 21.42], [2.24, 7.298, 21.135], [7.377, 0.712, 19.162], [3.989, 8.418, 21.425], [9.16, 4.474, 18.777], [7.49, 9.787, 22.896], [0.488, 9.785, 22.892], [7.618, 3.328, 19.21], [2.24, 2.048, 21.134], [3.9, 3.206, 19.282], [3.811, 0.998, 15.635], [3.988, 6.978, 22.953], [2.419, 4.352, 18.834], [9.241, 2.051, 21.134], [4.014, 3.977, 14.364], [1.477, 0.569, 17.534], [9.251, 4.987, 15.277], [3.989, 3.169, 21.423], [5.787, 9.915, 18.795], [8.076, 6.645, 16.012], [2.273, 10.12, 15.783], [2.239, 5.829, 22.527], [5.739, 4.584, 20.939], [3.989, 1.728, 22.949], [3.991, 9.786, 22.898], [2.65, 5.0, 13.411], [7.489, 1.73, 22.947], [9.237, 9.829, 20.938], [4.013, 0.526, 18.475], [7.268, 2.137, 17.624], [9.241, 4.578, 20.937], [0.49, 1.726, 22.952], [7.762, 3.98, 16.501], [2.303, 9.768, 18.872], [2.242, 8.642, 17.237], [9.24, 5.831, 22.52], [7.451, 9.183, 14.385], [0.491, 8.414, 21.42], [2.242, 4.577, 20.942], [7.695, 5.024, 13.938], [4.475, 1.952, 13.74], [2.263, 6.746, 14.207], [8.037, 3.657, 11.675], [9.278, 2.977, 14.467], [3.93, 2.065, 17.407], [1.072, 9.168, 14.548], [7.987, 0.892, 12.892], [9.281, 1.417, 17.592], [0.486, 2.599, 13.772], [7.827, 2.636, 13.362], [6.245, 2.769, 14.228], [3.914, 8.803, 15.53], [10.073, 7.068, 14.466], [5.921, 8.34, 17.327], [8.763, 8.205, 15.262], [7.675, 7.508, 17.681], [5.584, 9.813, 15.533], [8.205, 5.494, 12.213], [0.83, 4.407, 14.031]]}, "structure_after_r2SCAN": {"cell_angstrom": [10.5, 10.5, 28.0], "elements": "O O O O Si O O Si O Si O Si O O O O O Si Si O O Si Si Si O Si O O O Si O O O Si Si O O O Si O Si O O Si O Si O O Si O O O O O Si O O O O O O Si O Si Si O O O Si O O Si O O Hf O O O O O Hf O Hf Hf O O O Hf Hf O Hf Hf O O Hf Hf O O O O O O O O O Hf O O Hf Hf O O O O O O O Hf O O O Hf Hf Hf O Hf Hf O O O Hf O O O Hf O O O Hf O Hf O Hf O O Sc O O O Ga O O O Ga Ga O O O O Ga Ga Sc Ga O", "tags": "11101010110011101010101001111111010100000111000000000001100111001111000111221212221211212222211111112212122121221211212111211122221221122111212211111111111111111111", "positions_angstrom": [[3.418, 5.249, 11.515], [7.695, 8.299, 9.447], [10.081, 2.349, 11.748], [5.884, 2.443, 5.319], [0.893, 1.435, 11.351], [0.564, 1.267, 5.234], [6.797, 9.479, 11.652], [8.22, 1.629, 8.119], [8.809, 6.016, 9.102], [4.221, 5.125, 10.111], [4.979, 0.571, 7.084], [3.121, 4.092, 7.502], [5.8, 0.298, 13.65], [0.45, 8.832, 9.682], [1.15, 7.963, 12.185], [8.508, 2.124, 5.079], [9.187, 8.654, 11.62], [9.2, 8.319, 5.696], [1.424, 7.874, 8.806], [8.0, 7.351, 5.09], [5.627, 1.108, 9.543], [5.835, 0.018, 8.337], [7.698, 8.277, 11.065], [1.862, 1.843, 8.596], [3.276, 1.653, 5.45], [4.381, 7.743, 8.895], [8.437, 1.982, 9.664], [3.201, 4.95, 8.86], [9.913, 5.866, 11.489], [1.258, 7.912, 13.808], [10.127, 4.003, 9.731], [0.89, 6.366, 9.178], [7.012, 6.582, 7.367], [10.151, 5.622, 9.907], [3.934, 6.487, 5.989], [2.9, 8.123, 9.435], [9.583, 1.3, 7.316], [5.411, 6.386, 5.294], [4.66, 1.943, 6.269], [0.157, 7.94, 5.047], [6.974, 6.236, 5.766], [0.644, 10.421, 11.763], [3.195, 1.979, 9.537], [9.159, 3.05, 10.604], [1.915, 0.639, 7.505], [9.534, 1.0, 5.712], [1.792, 3.168, 7.634], [2.84, 7.321, 5.13], [8.152, 7.243, 8.327], [7.395, 0.229, 7.931], [2.162, 9.77, 5.244], [4.149, 7.168, 7.43], [7.429, 4.682, 5.448], [3.195, 5.057, 6.214], [1.643, 8.293, 5.627], [4.635, 1.999, 11.827], [4.99, 6.553, 9.825], [9.048, 9.944, 5.445], [7.467, 2.858, 7.361], [7.162, 6.892, 11.652], [5.142, 3.784, 10.062], [7.186, 10.277, 13.0], [4.41, 3.12, 7.358], [1.981, 0.748, 5.859], [4.659, 2.206, 10.251], [0.784, 1.529, 9.735], [5.306, 9.063, 8.771], [1.928, 2.13, 12.374], [7.337, 3.072, 5.753], [9.196, 7.953, 7.299], [1.437, 8.235, 7.224], [0.232, 8.948, 11.278], [5.23, 6.245, 15.979], [0.641, 9.394, 19.138], [2.496, 0.858, 22.366], [0.743, 7.257, 22.79], [8.793, 6.482, 18.51], [2.499, 10.105, 20.782], [6.53, 0.684, 16.857], [5.997, 10.112, 20.778], [9.495, 0.859, 22.364], [5.996, 7.585, 20.979], [9.365, 10.319, 18.614], [5.996, 0.862, 22.362], [7.812, 8.958, 19.104], [9.115, 9.213, 16.867], [5.996, 2.335, 20.972], [6.219, 4.656, 15.383], [7.747, 8.699, 21.262], [7.747, 4.816, 22.735], [5.996, 6.111, 22.367], [0.748, 3.444, 21.264], [4.247, 4.816, 22.738], [0.76, 3.734, 19.069], [4.235, 7.667, 16.988], [0.798, 2.548, 16.828], [2.641, 3.382, 17.02], [3.132, 6.33, 17.948], [4.295, 8.827, 19.047], [10.548, 4.533, 16.769], [0.746, 4.814, 22.735], [9.497, 7.58, 20.969], [1.191, 1.69, 15.09], [7.749, 7.259, 22.789], [5.728, 3.282, 16.848], [7.747, 3.449, 21.261], [2.496, 7.577, 20.976], [7.618, 0.963, 19.028], [4.245, 8.697, 21.266], [9.399, 4.72, 18.612], [7.746, 10.066, 22.737], [0.745, 10.064, 22.732], [7.87, 3.574, 19.077], [2.496, 2.327, 20.974], [4.145, 3.488, 19.115], [4.017, 1.276, 15.517], [4.244, 7.257, 22.794], [2.648, 4.624, 18.676], [9.497, 2.33, 20.974], [4.42, 4.2, 14.261], [1.73, 0.837, 17.43], [9.484, 5.226, 15.184], [4.246, 3.448, 21.264], [6.028, 10.169, 18.652], [8.317, 6.864, 15.925], [2.506, 10.388, 15.652], [2.496, 6.108, 22.367], [5.996, 4.863, 20.78], [4.245, 2.007, 22.79], [4.247, 10.066, 22.739], [3.0, 5.262, 13.432], [7.745, 2.009, 22.787], [9.494, 10.108, 20.779], [4.27, 0.786, 18.337], [7.515, 2.377, 17.496], [9.497, 4.857, 20.778], [0.746, 2.006, 22.793], [8.072, 4.222, 16.445], [2.554, 10.013, 18.72], [2.473, 8.901, 17.086], [9.496, 6.11, 22.361], [7.677, 9.288, 14.272], [0.747, 8.694, 21.261], [2.498, 4.856, 20.782], [7.815, 5.264, 13.938], [4.805, 2.13, 13.743], [2.559, 7.025, 14.168], [8.049, 3.739, 11.622], [9.553, 3.287, 14.264], [4.193, 2.361, 17.323], [1.298, 9.394, 14.428], [8.238, 0.947, 12.792], [9.537, 1.657, 17.47], [0.776, 2.813, 13.668], [8.102, 2.673, 13.294], [6.6, 2.868, 14.26], [4.158, 9.07, 15.409], [10.356, 7.242, 14.442], [6.168, 8.557, 17.194], [9.035, 8.405, 15.172], [7.93, 7.757, 17.577], [5.886, 9.962, 15.45], [8.217, 5.563, 12.161], [1.255, 4.568, 13.982]]}, "run_times": ["melt and quench of 2 cells with the learned potential PET-MAD, 64 runs (164 atoms): 2,055 to 5,384 s each on 4 vCPUs (AMD EPYC, Intel Xeon).", "r²SCAN relaxation, 128 runs (164 atoms): 103 to 858 s each on 16 vCPUs (AMD EPYC, Intel Xeon).", "HSE06 single point, 4 runs (164 atoms): 388 to 704 s each on 16 vCPUs (AMD EPYC, Intel Xeon)."]}